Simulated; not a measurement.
{"formula": "K4CaNp3O12", "space_group": "Im-3m", "property": "relaxed structure and formation energy", "method": {"name": "r²SCAN+U (U = 1 eV on Np)", "program": "dft", "known_error": "On 18 oxides and halides of Np and Pu in our tests, each left out of the fit of its elements' energies, it missed measured formation enthalpies by 0.04 eV per atom on average, but, partly against estimated enthalpies, it put some halides 0.05 to 0.27 too low."}, "notes": ["A learned potential took the relaxation's first steps, and DFT finished it. No distortion of lower symmetry was looked for, except any that an order of spins or orbitals brings, so the crystal may be unstable against one.", "The values with spin–orbit coupling rest on a further run, with no atom moved and the spins started along c. All the others leave it out.", "The hull is built from a list of measured and predicted phases of these elements, in the same method. Most of those were relaxed by a learned potential and then loosely by DFT, which in a few left the potential's cell as it was.", "The energies of the metals with a U, and of O₂, F₂ and Cl₂, each have a shift that is fitted to measured formation enthalpies.", "A label such as O1 counts that element's sites, in the structure's order.", "The formation energy is relative to bcc K, fcc Ca, Np's fitted energy and O₂'s fitted energy.", "Our list of phases has no other structure of this formula, so none was compared.", "The moments on neptunium are the spins alone, without the orbital moment, which opposes the spin and is usually as large or larger. The real moments on neptunium, and their order, may be quite different, or they may vanish.", "Neptunium has no stable isotope, so this crystal is radioactive.", "The formation energy isn't corrected for spin–orbit coupling.", "In our tests on NpO₂ and PuO₂, the gap in r²SCAN+U was 0.9 to 1.4 eV too narrow (against the measured gaps in McCleskey et al., J. Appl. Phys. 113, 013515, 2013).", "With spin–orbit coupling a gap in r²SCAN+U is usually too narrow, so it needn't be nearer the real one than the gap without.", "r²SCAN+U can choose the wrong magnetic order, or give one to a crystal that really has none."], "caution": "Some of these results are doubtful; see the notes after them.", "structure": {"cell": {"a": 8.538}, "sites": [["K", "8c", 0.25, 0.25, 0.25], ["Ca", "2a", 0, 0, 0], ["Np", "6b", 0, 0.5, 0.5], ["O", "12d", 0.25, 0, 0.5], ["O", "12e", 0.2742, 0, 0]], "relaxed_in": "r²SCAN+U (U = 1 eV on Np)", "before_relaxation": {"source": "a calculated one from the Alexandria database", "space_group": "Im-3m", "cell": {"a": 8.618}, "sites": [["K", "8c", 0.25, 0.25, 0.25], ["Ca", "2a", 0, 0, 0], ["Np", "6b", 0, 0.5, 0.5], ["O", "12d", 0.25, 0, 0.5], ["O", "12e", 0.2741, 0, 0]]}}, "values": {"formation_energy_eV_per_atom": -2.86, "energy_above_hull_meV_per_atom": 0, "band_gap_eV": 2.47, "density_g_per_cm3": 5.87, "volume_Å3_per_atom": 15.56, "magnetic_order": "antiferromagnetic", "kind_of_order_is_decided_in_this_method": true, "net_moment_μB_per_formula_unit": 0.0, "band_gap_with_spin_orbit_eV": 1.64, "dimensions_of_bonding": 3, "is_polar": false, "nearest_neighbours_Å": {"Np–O": 1.93, "Ca–O": 2.34, "K–O": 3.02}, "neighbours": {"K": "12 O (6 at 3.02 and 6 at 3.03 Å) [KO₁₂ cuboctahedron]", "Ca": "6 O at 2.34 Å [CaO₆ octahedron]", "Np": "6 O (2 at 1.93 and 4 at 2.13 Å) [NpO₆ octahedron, uneven bonds]", "O1": "2 Np at 2.13 Å (180° apart) and 4 K at 3.02 Å", "O2": "1 Np at 1.93 Å, 1 Ca at 2.34 Å and 4 K at 3.03 Å"}, "shortest_distances_of_other_pairs_Å": {"K–Ca": 3.7, "K–Np": 3.7}, "lowest_mixture_of_other_formulas": [{"formula": "K2NpO4", "space_group": "I4/mmm", "share_of_atoms": 0.467, "formation_energy_eV_per_atom": -2.67, "structure_is_from": "the Materials Project"}, {"formula": "K2Np2O7", "space_group": "Imma", "share_of_atoms": 0.367, "formation_energy_eV_per_atom": -2.816, "structure_is_from": "Alexandria"}, {"formula": "Ca3NpO6", "space_group": "R-3", "share_of_atoms": 0.167, "formation_energy_eV_per_atom": -3.321, "structure_is_by_analogy": true}], "energy_above_that_mixture_meV_per_atom": -28}, "notes_on_the_results": {"notes": ["Through its 6 O, Ca shares corners with 6 Np. Through its 6 O, Np shares corners with 2 Ca and 4 Np (Np–O–Np 180°). That count leaves out K.", "The relaxed crystal is itself among the listed phases, one built by analogy with a form of K₄CaU₃O₁₂.", "Occupations of the f shells' natural orbitals, out of 1 for each spin, with U = 1 eV on Np: Np, majority 1.00, 0.48, 0.30 × 2, 0.16 × 2, 0.10 and minority 0.39, 0.21 × 2, 0.14 × 2, 0.10, 0.00. These 5f orbitals are found without spin–orbit coupling, which would mix them, so the real states are combinations of them.", "The electrons with a U may settle in several states, and this is the lowest that a search found in this cell.", "Whether the band gap is direct is left open, since the calculated cell, of 40 atoms, is nearly 8 copies of a smaller one, whose bands it folds together.", "Its band edges weren't searched for again with spin–orbit coupling, so its gap with that may be too wide."]}, "run_times": {"relaxation_and_ground_state": ["The learned potential PET-OMat, first guess at the structure, which DFT may not use (20 atoms): 14 s on 4 vCPUs (AMD EPYC).", "r²SCAN+U single point, 12 runs: from 12 s (20 atoms, 3×3×3 k-mesh, light settings) to 98 s (40 atoms, 16 k-points, spin-polarised, light settings) on 4 vCPUs (Intel Xeon), summing to 10 min.", "r²SCAN+U single point, 2 runs (spin-polarised): 19 s (20 atoms, 3×3×3 k-mesh) and 42 s (40 atoms, 54 k-points) on 16 vCPUs (Intel Xeon).", "r²SCAN+U search for the lowest filling of the orbitals, 2 runs (spin-polarised, light settings): 34 s (40 atoms, 4 k-points) and 2.5 min (20 atoms, 2×2×2 k-mesh) on 4 vCPUs (Intel Xeon).", "r²SCAN+U relaxation (20 atoms, 3×3×3 k-mesh, spin-polarised, 5 steps): 75 s on 4 vCPUs (Intel Xeon).", "r²SCAN+U single point with band energies, 3 runs (40 atoms, spin-polarised): from 53 s (3×3×3 k-mesh, bands at 9 k-points) to 89 s (54 k-points, bands at 27 k-points) on 16 vCPUs (Intel Xeon), summing to 3.6 min.", "r²SCAN+U+SOC single point with band energies (40 atoms, 3×3×3 k-mesh, bands at 9 k-points): 13 min on 16 vCPUs (Intel Xeon).", "Together these used 5.8 vCPU-hours."]}}